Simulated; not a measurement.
{"conductor": "W (bcc)", "boundary": "Σ9 (114)[1-10] symmetric tilt boundary", "disorientation_deg": 38.9, "guest": "Mg", "series": ["The resistance that guests add to the Σ9 (114)[1-10] symmetric tilt boundary of W (bcc)", "The resistance that Mg adds to conductors' grain boundaries"], "method": "Landauer transmission at zero bias between two semi-infinite perfect crystals, from plane-wave PAW DFT in our DFT code, in r²SCAN, PBEsol, LAK (the meta-GGA of Lebeda, Aschebrock and Kümmel) and PBEsol+SOC (with spin–orbit coupling), all on one structure. The junction's potential comes from a slab of 65 atoms, with about 15 Å or more of each crystal, k-points that span 38 Å or more, a Gaussian smearing of 0.1 eV and no search for lower electronic states. Each crystal's potential comes from a bulk run of its own. The plane waves fade out smoothly around 330 eV in r²SCAN, 330 eV in PBEsol, 570 eV in LAK and 330 eV in PBEsol+SOC. The conductance per area, G, is averaged over the electrons' energies at 300 K, with the atoms at rest, and is summed over 1,475 inequivalent k-points in r²SCAN, which the program refined. With G₁ and G₂ the perfect crystals' ballistic conductances, the specific resistance is 1/G − (1/G₁ + 1/G₂)/2, a formula that takes the arriving electrons' directions to be randomised. 1 fΩ m² is 10⁻¹⁵ Ω m². Those sizes and methods are of the cell with 4.69 guests per nm². The clean boundary has the same cutoffs, in its own repeat.", "structure_found_by": "The clean boundary is flat, ordered and at 0 K. 4,197 trials on interatomic potentials, ranked by the learned potential PET-MAD, proposed its forms. r²SCAN relaxed the best in a periodic bicrystal, whose boundaries are about 13 Å apart, and this is the lowest that ended soundly, or the simplest that ties with it. It was then set between two perfect crystals at r²SCAN's lattice, which were held at the offset of that bicrystal's grains, and r²SCAN relaxed the 19 Å between them again, in a slab with about 7 Å or more of each. At 1.17 guests per nm², a learned potential proposed the guest's sites, r²SCAN relaxed 7 of them, and the lowest sound one was taken. Each denser cell starts from that site in a smaller repeat, with no new search, so it needn't be the lowest form at its coverage, and whether it would form wasn't calculated. Every cell was relaxed as a bicrystal with guests at one of its two boundaries, whose grains could part and slide, and then between perfect crystals as the clean one was. The guests are an ordered array, and not a random one. The dilute guest had no moment over 0.1 μB, so no cell has spin.", "tests": "On 15 ordered grain boundaries in 11 conductors, 25 Å of each crystal in the slab changed the resistance by at most 0.5%. Relaxing a region about 10 Å thicker around each of those boundaries changed its resistance by at most 2%. As a second code, SIESTA with TBtrans repeated 200 of our smaller ordered boundaries in PBEsol, on the same structures and by the same formula. Of those, 95 had a guest, and 183 were drawn at random. It gave no result on 2 more. Our DFT code's whole resistance differed from SIESTA's by a median 1.3%, and by at most 20%. In seven null tests, in which the guest was the host's own atom in a shaken supercell, the resistance came within 1.5% of the clean boundary's, and our margin for a real change is twice that. Without the refined run, what the guests add in the main method moved by a median 0.2% of the clean boundary's resistance, and by at most 3%, in 51 cells of 19 cases. A null test at copper's coherent twin was then 3.6% off, so without that run the margin is 7% at a boundary that reflects under a tenth.", "lab_check": "We found no usable measurement of what a known amount of an impurity adds to a boundary's resistance. On elemental metals' clean boundaries this method missed its lab check, as in earlier studies, since real polycrystals resisted up to several times as much.", "the_dilute_site": {"about": "In r²SCAN, PBEsol and RPBE, on r²SCAN's structures, scaled to each method's lattice, at a fixed length and at 0 K. A negative energy favours the boundary over the guest's lowest site in the bulk. In 20 tests, twice the area moved such an energy by about 0.04 eV on average (3 to 6% of the mean size), and by 0.2 eV at most. The lab check above isn't of these energies.", "sort": "in place of W", "distance_from_the_boundary's_plane_A": 0.05, "segregation_energy_eV": {"r²SCAN": -1.36, "PBEsol": -1.28, "RPBE": -1.29}}, "by_coverage": [{"guests_per_nm2": 1.17, "guests'_spacing_along_their_rows_and_between_those_A": [9.0, 9.5], "doubts": ["Some of these results are doubtful; see the notes after them."], "results": {"r²SCAN": {"specific_resistance_fOhm_m2": 1.38, "conductance_per_fOhm_m2": 0.3953, "perfect_crystal's_ballistic_conductance_per_fOhm_m2": 0.87, "percent_of_channels_reflected": 54.5, "program's_estimate_of_the_k_sum's_error_in_the_conductance_percent": 0.8}, "PBEsol": {"specific_resistance_fOhm_m2": 1.26, "conductance_per_fOhm_m2": 0.4323, "perfect_crystal's_ballistic_conductance_per_fOhm_m2": 0.953, "percent_of_channels_reflected": 54.7, "program's_estimate_of_the_k_sum's_error_in_the_conductance_percent": 0.9}, "LAK": {"specific_resistance_fOhm_m2": 1.64, "conductance_per_fOhm_m2": 0.34, "perfect_crystal's_ballistic_conductance_per_fOhm_m2": 0.766, "percent_of_channels_reflected": 55.6, "program's_estimate_of_the_k_sum's_error_in_the_conductance_percent": 0.8}, "PBEsol+SOC": {"specific_resistance_fOhm_m2": 1.61, "conductance_per_fOhm_m2": 0.351, "perfect_crystal's_ballistic_conductance_per_fOhm_m2": 0.808, "percent_of_channels_reflected": 56.5, "program's_estimate_of_the_k_sum's_error_in_the_conductance_percent": 0.9}}, "clean_boundary's_specific_resistance_fOhm_m2": {"r²SCAN": 1.32, "PBEsol": 1.22, "LAK": 1.54, "PBEsol+SOC": 1.6}, "added_resistance_fOhm_m2": {"r²SCAN": 0.06, "PBEsol": 0.04, "LAK": 0.09, "PBEsol+SOC": 0.01}, "added_as_percent_of_the_clean": {"r²SCAN": 4, "PBEsol": 3, "LAK": 6, "PBEsol+SOC": 1}, "agreement": "The change is within our margin of 3% in some of the methods.", "in_r²SCAN": {"guest's_neighbours_within_1.25_times_its_shortest_bonds_A": {"W": [2.82, 2.98, 3.01, 3.07, 3.07, 3.12, 3.12, 3.13, 3.13, 3.17, 3.23, 3.36, 3.36, 3.4, 3.4]}, "widening_over_the_clean_boundary_A": 0.03, "grains'_slide_from_the_start_A": 0.02, "largest_change_in_a_distance_under_3.5_A_from_the_start_A": 0.02, "guest's_Bader_charge_e": 1.6}, "notes_on_the_results": {"doubts": ["In r²SCAN and PBEsol and LAK and PBEsol+SOC this cell or the clean one lacks the second, refined self-consistent run, so their difference is less sure.", "In the transmission's longer slab r²SCAN leaves a force of 0.12 eV/Å on a relaxed atom."]}}, {"guests_per_nm2": 2.35, "guests'_spacing_along_their_rows_and_between_those_A": [5.3, 8.1], "doubts": ["Some of these results are doubtful; see the notes after them."], "results": {"r²SCAN": {"specific_resistance_fOhm_m2": 1.45, "conductance_per_fOhm_m2": 0.384, "perfect_crystal's_ballistic_conductance_per_fOhm_m2": 0.869, "percent_of_channels_reflected": 55.8, "program's_estimate_of_the_k_sum's_error_in_the_conductance_percent": 0.7}, "PBEsol": {"specific_resistance_fOhm_m2": 1.32, "conductance_per_fOhm_m2": 0.4215, "perfect_crystal's_ballistic_conductance_per_fOhm_m2": 0.952, "percent_of_channels_reflected": 55.7, "program's_estimate_of_the_k_sum's_error_in_the_conductance_percent": 0.7}, "LAK": {"specific_resistance_fOhm_m2": 1.72, "conductance_per_fOhm_m2": 0.3302, "perfect_crystal's_ballistic_conductance_per_fOhm_m2": 0.766, "percent_of_channels_reflected": 56.9, "program's_estimate_of_the_k_sum's_error_in_the_conductance_percent": 0.7}, "PBEsol+SOC": {"specific_resistance_fOhm_m2": 1.66, "conductance_per_fOhm_m2": 0.3449, "perfect_crystal's_ballistic_conductance_per_fOhm_m2": 0.807, "percent_of_channels_reflected": 57.3, "program's_estimate_of_the_k_sum's_error_in_the_conductance_percent": 0.9}}, "clean_boundary's_specific_resistance_fOhm_m2": {"r²SCAN": 1.32, "PBEsol": 1.22, "LAK": 1.54, "PBEsol+SOC": 1.6}, "added_resistance_fOhm_m2": {"r²SCAN": 0.13, "PBEsol": 0.1, "LAK": 0.18, "PBEsol+SOC": 0.06}, "added_as_percent_of_the_clean": {"r²SCAN": 10, "PBEsol": 8, "LAK": 12, "PBEsol+SOC": 4}, "agreement": "All 4 methods with a value have it raise the resistance, by 4% to 12%.", "in_r²SCAN": {"guest's_neighbours_within_1.25_times_its_shortest_bonds_A": {"W": [2.79, 2.98, 2.98, 3.01, 3.06, 3.13, 3.13, 3.14, 3.14, 3.22, 3.22, 3.37, 3.37, 3.38, 3.38]}, "widening_over_the_clean_boundary_A": 0.04, "grains'_slide_from_the_start_A": 0.08, "largest_change_in_a_distance_under_3.5_A_from_the_start_A": 0.3, "guest's_Bader_charge_e": 1.6}, "notes_on_the_results": {"doubts": ["The methods differ by more than twofold on what the guest adds, so its size is unsettled.", "In r²SCAN and PBEsol and LAK and PBEsol+SOC this cell or the clean one lacks the second, refined self-consistent run, so their difference is less sure.", "In the transmission's longer slab r²SCAN leaves a force of 0.11 eV/Å on a relaxed atom."]}}, {"guests_per_nm2": 4.69, "guests'_spacing_along_their_rows_and_between_those_A": [4.5, 4.8], "doubts": ["Some of these results are doubtful; see the notes after them."], "results": {"r²SCAN": {"specific_resistance_fOhm_m2": 1.59, "conductance_per_fOhm_m2": 0.3651, "perfect_crystal's_ballistic_conductance_per_fOhm_m2": 0.869, "percent_of_channels_reflected": 58.0, "program's_estimate_of_the_k_sum's_error_in_the_conductance_percent": 0.7}, "PBEsol": {"specific_resistance_fOhm_m2": 1.5, "conductance_per_fOhm_m2": 0.392, "perfect_crystal's_ballistic_conductance_per_fOhm_m2": 0.95, "percent_of_channels_reflected": 58.7, "program's_estimate_of_the_k_sum's_error_in_the_conductance_percent": 0.7}, "LAK": {"specific_resistance_fOhm_m2": 1.74, "conductance_per_fOhm_m2": 0.3283, "perfect_crystal's_ballistic_conductance_per_fOhm_m2": 0.764, "percent_of_channels_reflected": 57.0, "program's_estimate_of_the_k_sum's_error_in_the_conductance_percent": 0.6}, "PBEsol+SOC": {"specific_resistance_fOhm_m2": 1.79, "conductance_per_fOhm_m2": 0.3298, "perfect_crystal's_ballistic_conductance_per_fOhm_m2": 0.807, "percent_of_channels_reflected": 59.1, "program's_estimate_of_the_k_sum's_error_in_the_conductance_percent": 0.7}}, "clean_boundary's_specific_resistance_fOhm_m2": {"r²SCAN": 1.32, "PBEsol": 1.22, "LAK": 1.54, "PBEsol+SOC": 1.6}, "added_resistance_fOhm_m2": {"r²SCAN": 0.26, "PBEsol": 0.27, "LAK": 0.19, "PBEsol+SOC": 0.2}, "added_as_percent_of_the_clean": {"r²SCAN": 20, "PBEsol": 22, "LAK": 13, "PBEsol+SOC": 12}, "agreement": "All 4 methods with a value have it raise the resistance, by 12% to 22%.", "in_r²SCAN": {"guest's_neighbours_within_1.25_times_its_shortest_bonds_A": {"W": [2.77, 2.99, 2.99, 2.99, 2.99, 3.14, 3.14, 3.14, 3.14, 3.24, 3.25, 3.37, 3.37, 3.37, 3.37]}, "widening_over_the_clean_boundary_A": 0.07, "grains'_slide_from_the_start_A": 0.08, "largest_change_in_a_distance_under_3.5_A_from_the_start_A": 0.07, "guest's_Bader_charge_e": 1.61}, "notes_on_the_results": {"doubts": ["In r²SCAN and PBEsol and LAK and PBEsol+SOC this cell or the clean one lacks the second, refined self-consistent run, so their difference is less sure.", "In the transmission's longer slab r²SCAN leaves a force of 0.11 eV/Å on a relaxed atom."]}}], "the_boundary": {"about": "In r²SCAN, for the clean boundary in the periodic bicrystal. A bond joins atoms within 3.83 Å. An atom is disturbed if its neighbours lie, as a root mean square, over a tenth of the shortest bond from their places in either grain.", "lattice_constants_A": [3.169, 3.169, 3.169], "energy_J_m2": 2.654, "excess_volume_A3_per_A2": 0.35, "repeat's_area_A2": 21.3, "the_boundary's_plane_is": "no mirror or glide plane", "disturbed_atoms_per_nm2": 28.2, "net_bonds_missing_per_nm2": 14.1, "shortest_distances_A": {"bicrystal": {"W–W": 2.59}, "bulk": {"W–W": 2.74}}}, "structure_at_4.69_guests_per_nm2": {"guest's_place_among_the_atoms_between_counted_from_0": 12, "repeat_in_the_plane_A": [[4.4816, 0.0, 0.0], [-2.2408, 4.7535, 0.0]], "lower_crystal": {"fills_the_heights_below_A": 3.232, "vectors_A": [[-4.4816, 0.0, 0.0], [-2.2408, -4.7535, 0.0], [2.2408, 2.1127, 0.7469]], "atoms_A": [["W", 1.121, 2.422, 6.593]]}, "atoms_between_A": [["W", 1.121, 3.476, 3.606], ["W", 1.121, 0.836, 4.35], ["W", -1.12, 2.952, 5.099], ["W", 3.362, 0.314, 5.842], ["W", 1.121, 2.424, 6.606], ["W", -1.12, 4.538, 7.334], ["W", 3.361, 1.902, 8.077], ["W", 1.12, 4.019, 8.819], ["W", 1.12, 1.348, 9.606], ["W", -1.121, 3.47, 10.329], ["W", 3.361, 0.815, 11.021], ["W", 1.119, 2.963, 11.771], ["Mg", 1.119, 0.308, 13.155], ["W", 3.36, 2.295, 13.156], ["W", 1.118, 2.961, 14.542], ["W", 3.359, 0.813, 15.291], ["W", -1.123, 3.469, 15.985], ["W", 1.117, 1.346, 16.705], ["W", 1.117, 4.019, 17.495], ["W", 3.358, 1.902, 18.234], ["W", -1.124, 4.538, 18.98], ["W", 1.117, 2.422, 19.703], ["W", 3.357, 0.31, 20.472], ["W", -1.124, 2.949, 21.213], ["W", 1.116, 0.836, 21.963]], "upper_crystal": {"fills_the_heights_above_A": 22.329, "vectors_A": [[4.4816, 0.0, 0.0], [2.2408, 4.7535, 0.0], [-2.2408, -2.1127, 0.7469]], "atoms_A": [["W", 1.116, 2.419, 19.715]]}}, "run_times": ["r²SCAN relaxation between two leads, in our DFT code, 2 runs (43 atoms): 42 to 85 s each on 16 vCPUs (AMD EPYC, AMD EPYC 9755).", "r²SCAN relaxation of a bicrystal and its third vector, in our DFT code, 2 runs (136 atoms): 104 to 222 s each on 32 vCPUs (Intel Xeon).", "r²SCAN relaxation between two leads, in our DFT code, 2 runs (86 to 172 atoms): 126 to 442 s each on 32 vCPUs (AMD EPYC, Intel Xeon 6975P-C).", "r²SCAN transmission in our DFT code, 2 runs (130 to 260 atoms): 184 to 547 s each on one H100.", "PBEsol transmission in our DFT code, 2 runs (130 to 260 atoms): 194 to 470 s each on one H100.", "LAK transmission in our DFT code, 2 runs (130 to 260 atoms): 207 to 669 s each on one H100.", "PBEsol+SOC transmission in our DFT code, 3 runs (65 to 260 atoms): 371 to 2,680 s each on one H100.", "r²SCAN transmission in our DFT code, 2 runs (65 atoms): 1,376 to 1,843 s each on 16 vCPUs (AMD EPYC 9755, Intel Xeon).", "PBEsol transmission in our DFT code, 2 runs (65 atoms): 1,650 to 1,783 s each on 16 vCPUs (AMD EPYC 9755, Intel Xeon Platinum 8375C).", "LAK transmission in our DFT code, 2 runs (65 atoms): 1,967 to 2,795 s each on 16 vCPUs (Intel Xeon).", "PBEsol+SOC transmission in our DFT code (65 atoms): 4,596 s on 32 vCPUs (Intel Xeon).", "r²SCAN relaxation of a bicrystal and its third vector, in our DFT code, 4 runs (34 to 68 atoms): 54 to 386 s each on 16 vCPUs (AMD EPYC, Intel Xeon, Intel Xeon 6975P-C)."]}